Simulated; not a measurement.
{"formula": "MgNi2O4", "space_group": "I4_1/amd", "property": "surface energy and work function", "of": {"face": "(1 0 1)", "terminations": ["Ni, with Mg at 0.59 Å beneath it as cut", "Mg, with 3 O at 0.65 Å beneath it as cut"]}, "method": {"name": "r²SCAN on a slab", "program": "dft"}, "notes": ["The cut breaks 10.2 Ni–O (1.89 to 2.10 Å) and 6.8 Mg–O (1.96 Å) bonds per nm², for the two new faces together.", "The slab's two sides differ, so its energy and stress are their means, and any pair of numbers is in the order of the terminations.", "The slab is bare and stoichiometric. A learned potential (PET-OMat) chose its cut and starting positions, from which r²SCAN relaxed it, with its middle held.", "The remaining notes are on the crystal's structure and ground state.", "Without a U, r²SCAN can turn an insulating oxide or halide with moments into a metal.", "r²SCAN can give a metal moments that are too large, or that the real one lacks, and can choose the wrong order."], "caution": "Some of these results are doubtful; see the notes after them.", "structure": {"origin_choice": 2, "cell": {"a": 5.603, "c": 8.824}, "sites": [["Mg", "4a", 0, 0.75, 0.125], ["Ni", "8d", 0, 0, 0.5], ["O", "16h", 0, 0.0253, 0.2621]], "relaxed_in": "r²SCAN", "starting_structure": "a calculated one from the Materials Project", "slab": {"atoms": 42, "thickness_A": 14.2, "surface_cell": {"a": 5.6, "b": 5.93, "gamma": 118.2}}}, "values": {"mean_surface_energy_J_per_m2": null, "work_function_eV": null}, "ground_state": {"method": "r²SCAN", "program": "dft", "energy_above_hull_meV_per_atom": 29, "magnetic_order": "ferromagnetic"}, "notes_on_the_results": {"notes": ["The slab, or the cell that it's set against, may not have kept the crystal's state of spins and orbitals. So its figures are unreliable, and none is given as a value.", "In r²SCAN+U (U = 2.4 eV on Ni) the crystal has a gap of 0.24 eV. Here it's relaxed and cut without the U, which our slabs keep only for closed shells, or for magnets with a clear gap. The slab's d or f electrons may still have settled in other orbitals than the crystal's, which isn't checked directly.", "The remaining notes are on the crystal's structure and ground state.", "The crystal lies 29 meV per atom above another structure of this formula, one from our own calculations in space group Imma.", "The gap depends on the magnetic order: on the k-points of the final runs in r²SCAN, an order with opposed spins at +4.6 meV per Ni has a gap of about 0.6 eV, where the given order has none."], "on_the_method": {"known_error": "None applies, since it gives no value."}}, "run_times": {"this_property": ["The learned potential PET-OMat, first guess at the structure, which DFT may not use (14 atoms): 11 s on 4 vCPUs (Intel Xeon).", "The learned potential PET-OMat, screening and relaxations of candidate slabs, 3 runs (at most 96 atoms): from 4.1 min (1 face) to 8.5 min (13 faces) on 16 vCPUs (AMD EPYC), summing to 17 min.", "r²SCAN relaxation in a fixed cell (84 atoms, 25 k-points, spin-polarised, cell with vacuum, 4 steps): 2.9 min on 16 vCPUs (AMD EPYC).", "r²SCAN single point (84 atoms, 49 k-points, spin-polarised, cell with vacuum): 9 s on one H100 GPU.", "r²SCAN single point (28 atoms, 735 k-points, spin-polarised): 60 s on 16 vCPUs (AMD EPYC).", "r²SCAN single point with band energies (84 atoms, 49 k-points, bands at 16 k-points, spin-polarised, cell with vacuum): 5.5 min on 16 vCPUs (AMD EPYC).", "r²SCAN relaxation in a fixed cell, 4 runs (spin-polarised, cell with vacuum): from 3.0 min (84 atoms, 28 k-points, 7 steps) to 12 min (42 atoms, 49 k-points, 12 steps) on 16 vCPUs, summing to 29 min.", "r²SCAN single point, 8 runs (spin-polarised): from 52 s (14 atoms, 1,700 k-points) to 7.3 min (42 atoms, 100 k-points, cell with vacuum) on 16 vCPUs, summing to 32 min.", "r²SCAN single point with band energies, 2 runs (spin-polarised, cell with vacuum): 5.0 min (42 atoms, 100 k-points, bands at 38 k-points) and 17 min (84 atoms, 50 k-points, bands at 22 k-points) on 16 vCPUs.", "Together these used 29 vCPU-hours and 9 s of an H100.", "These runs were for 5 cuts of its faces together."]}}